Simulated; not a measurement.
{"formula": "SiP", "space_group": "Cmc2_1", "property": "the formation energy and the cohesive energy", "method": {"name": "the RPA on formation and cohesion, starting from the crystal as relaxed in r²SCAN+rVV10", "program": "VASP 6.6.1", "as_run": ["VASP calculated the energy by the RPA, with exact exchange, on r²SCAN's orbitals, for the structure that r²SCAN+rVV10 relaxed, and moved no atom."], "by_quantity": ["formation energy, cohesive energy: RPA"], "in_general": "Exact exchange plus correlation in the random-phase approximation (RPA), on r²SCAN's orbitals, for the relaxed crystal, its elements and most free atoms, without vibrations. It takes metals and magnets. In our tests it missed 41 measured formation enthalpies by 0.05 eV per atom on average, and r²SCAN by 0.07. Twelve light insulators' cohesive energies were 0.1 to 0.4 eV per atom below the measurements in Goldzak et al. (2022). VASP gives the exchange and correlation energies. In a second check, our DFT code repeats them for the crystal and most elements, but no free atom. Our own scripts combine and extrapolate runs with several cutoffs, k-meshes, boxes and frozen cores.", "caveats": ["The error is judged from the changes with the k-mesh and from tests against a second program. The cohesive energy's error also has an allowance for the free atoms, which is largest, and partly a guess, for an open d shell. Both errors leave out the RPA's own error.", "The RPA's orbitals, r²SCAN's and not PBEsol's, were chosen here partly because they matched measured energies and volumes slightly better, in tests that may have included this crystal."]}, "notes": ["VASP calculated the energy by the RPA, with exact exchange, on r²SCAN's orbitals, for the structure that r²SCAN+rVV10 relaxed, and moved no atom.", "The error is judged from the changes with the k-mesh and from tests against a second program. The cohesive energy's error also has an allowance for the free atoms, which is largest, and partly a guess, for an open d shell. Both errors leave out the RPA's own error. Between two forms of one formula the elements cancel, which usually leaves an error of 0.01 to 0.025 eV per atom. The calculations went as far as 24 k-points for SiP."], "values": {"formation_energy_by_the_RPA_in_eV_per_atom": -0.18, "cohesive_energy_by_the_RPA_in_eV_per_atom": 4.09}, "structure": {"cell": {"a": 3.518, "b": 20.508, "c": 13.827}, "sites": [["Si", "4a", 0, 0.0599, 0], ["Si", "4a", 0, 0.1707, 0.0416], ["Si", "4a", 0, 0.2021, 0.6129], ["Si", "4a", 0, 0.205, 0.4438], ["Si", "4a", 0, 0.4326, 0.9288], ["Si", "4a", 0, 0.4356, 0.0981], ["P", "4a", 0, 0.0004, 0.6401], ["P", "4a", 0, 0.1138, 0.3521], ["P", "4a", 0, 0.2311, 0.9018], ["P", "4a", 0, 0.3106, 0.6423], ["P", "4a", 0, 0.3444, 0.1897], ["P", "4a", 0, 0.4589, 0.3993]], "relaxed_in": "r²SCAN+rVV10", "starting_structure": "a measured one from the Crystallography Open Database"}, "notes_on_the_results": {"notes": ["Formation energy by the RPA: −0.18 ± 0.03 eV per atom, from Si (space group Fd-3m) and black P (space group Cmce), whose energies were found beforehand. Solid Si and P are as r²SCAN+rVV10 relaxed them.", "r²SCAN+rVV10 itself gives a formation energy of −0.172 eV per atom.", "Cohesive energy by the RPA: 4.09 ± 0.05 eV per atom, from free atoms, without zero-point motion. For comparison, it gives 4.46 for Si and 3.34 for black P, in eV per atom.", "r²SCAN+rVV10 itself gives a cohesive energy of 4.35 eV per atom. On the same structure as the RPA, exact exchange alone gives 2.2 eV per atom."], "on_the_method": {"uncertainty_of_the_calculation": {"formation energy": "0.03 eV per atom", "cohesive energy": "0.05 eV per atom"}}}, "run_times": {"this_calculation": ["Choice of k-meshes: 1 s on 4 vCPUs (Intel Xeon).", "VASP, r²SCAN ground state, 4 runs (24 atoms): from 23 s (3 k-points) to 5.1 min (648 k-points) on 16 vCPUs, summing to 7.7 min.", "VASP, RPA@r²SCAN total energy with its ground state (24 atoms, 3 k-points, 400 eV cutoff, all bands, 267 eV response cutoff): 2.3 h on 32 vCPUs (Intel Xeon).", "VASP, EXX@r²SCAN energy with its ground state, 2 runs (24 atoms, 3 k-points): 30 s to 1.7 min each on 16 vCPUs.", "VASP, RPA@r²SCAN total energy at reduced cutoffs with its ground state, 3 runs (24 atoms, 320 eV cutoff, bands to 220 eV, 150 eV response cutoff): from 8.6 min (3 k-points) to 5.1 h (24 k-points) on 32 vCPUs (Intel Xeon), summing to 6.4 h.", "Together these used 282 vCPU-hours."]}}